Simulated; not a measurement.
{"material": "P-62m Pd₂Si(10-10) on Pm-3m ScPt(110)", "family": "joints between two conductors", "design": {"substrate": "ScPt", "film": "Pd2Si", "fit": 1}, "method": "One abrupt interface between two stoichiometric slabs in vacuum, at 0 K, with the film strained to the substrate. Indices are on the axes of each space group's standard setting. Each crystal was relaxed beforehand in r²SCAN+rVV10 in VASP. The learned potential PET-MAD ranked its faces and endings, and with D3 chose the arrangement, and but for magnetic metals and some other magnets set the film's thinning and inner displacements and each slab's far face, which DFT holds as they are. r²SCAN+rVV10 in our DFT code (PAW, 480 eV, dipole correction) relaxed up to 6 Å on each side of the interface, and the same atoms of each slab alone, for up to three pairs of endings. The values are those of the pair with the highest work of separation less the cost of its two cuts, which is the potential's less what the bare slabs gain in DFT.", "check_against_measurements": {"summary": "The works were compared with published values for 30 pairs. The 6 pairs of solid elements, whose values rest on estimated surface energies, were 0.27 J/m² off (root mean square), but the 24 of a metal on a carbide, nitride or boride, mostly measured as liquid drops and then raised by 28% (the median by which the solid metals' calculated surface energies exceed their liquids' measured surface tensions), were 1.3 J/m² too high on average, and their differences hardly beat predicting none (1.15 against 1.26 J/m²). The work functions of 41 faces, nearly all of elements, were 0.31 eV off, and 0.11 eV too low on average. Works between other compounds, and the distance, are unchecked. About a fifth of the library was added after this comparison: most of its magnets, ordered alloys and semimetals, every crystal of over 24 atoms, and those with Pr, Nd or a noble gas.", "properties": {"work of separation": {"bar": "missed, with an error in a change of 1.18 J/m², against a bar of 0.45 and 1.44 for predicting no change", "least_change_taken_as_resolved": "1.45 J/m²"}, "contact potential": {"bar": "missed, with an error in a change of 0.41 eV, against a bar of 0.30 and 0.82 for predicting no change", "least_change_taken_as_resolved": "0.45 eV"}}}, "warnings": ["Nothing tests how far the two crystals would react in time, or whether this interface could be grown. Other faces, endings or oxygen contents can give very different values."], "substrate": {"formula": "ScPt", "space_group": "Pm-3m", "lattice_lengths_A": [3.282, 3.282, 3.282], "face": "(110)", "cells_in_the_ending": 1, "outer_planes_before_relaxing": "ScPt, ScPt at 2.3 Å", "on_the_relaxed_bare_face": "each element's outermost atom lies at a depth of 0.0 Å for Sc and 0.2 Å for Pt", "bare_work_function_eV": 3.72}, "film": {"formula": "Pd2Si", "space_group": "P-62m", "lattice_lengths_A": [6.466, 6.466, 3.492], "face": "(10-10)", "cells_in_the_ending": 1, "outer_planes_before_relaxing": "Pd, Si at 0.3 Å, Pd at 0.7 Å, Pd₂Si at 2.2 Å", "on_the_relaxed_bare_face": "each element's outermost atom lies at a depth of 0.0 Å for Pd and 0.3 Å for Si", "note": "The lattice lengths are the unstrained crystal's, and the bare levels the strained film's.", "bare_work_function_eV": 4.75}, "fit": "4 cells of Pd₂Si(10-10) on 6 of ScPt(110), with [1-210] along [001], in 91.4 Å² and 168 atoms; the film is strained by +1.5% and −0.3% in the plane and −0.6% along its normal", "values": {"work_of_separation_J_per_m2": 2.79, "shortest_distance_across_A": 2.47, "contact_potential_eV": 1.03}, "standard_errors": {"work_of_separation_J_per_m2": 0.07, "contact_potential_eV": 0.03, "shortest_distance_across_A": 0.02}, "definitions": {"work_of_separation_J_per_m2": "The energy to part the interface into two relaxed slabs, with the film still strained.", "shortest_distance_across_A": "The shortest distance between an atom of the substrate and one of the film.", "contact_potential_eV": "The film's work function less the substrate's, on the bare faces that join.", "standard_errors": "Rough allowances for tied endings, a field in a slab, charge in r²SCAN's bands or a semimetal's gap on the k-mesh. They aren't statistical, and leave out the method's own error."}, "search": ["the learned potential PET-MAD, with D3's dispersion, relaxed 30 placings of 3 pairs of endings, and has a work of separation of 3.09 J/m² for this one", "ScPt ends, before relaxing and in one cell of its face, in ScPt, ScPt at 2.3 Å", "Pd₂Si ends, before relaxing and in one cell of its face, in Pd, Si at 0.3 Å, Pd at 0.7 Å, Pd₂Si at 2.2 Å"], "other_endings": ["in the same DFT with Pd₂Si ending in Pd, Si at 0.4 Å, Pd at 0.7 Å, Pd at 1.9 Å, which ranks 0.00 J/m² behind: contact potential +0.97 eV and work of separation 2.92 J/m², with a bare work function of 4.69 eV for Pd₂Si and Si–Pt nearest across (its joined cell's furthest atom, of Pt, moved 0.74 Å)", "in the same DFT with Pd₂Si ending in Pd₂Si, Pd at 1.5 Å, Si at 1.9 Å, Pd at 2.2 Å, which ranks 0.09 J/m² behind: contact potential +1.01 eV and work of separation 2.80 J/m², with a bare work function of 4.73 eV for Pd₂Si and Si–Pt nearest across (its joined cell's furthest atom, of Pd, moved 0.45 Å)", "another pair of endings ties with the first, in this ranking or in the potential's alone, so its values could have come first"], "bonding": "shortest distance across 2.47 Å (Pd–Sc, the film's atom first); contacts within 1.17 times their covalent radii and 0.7 Å of both atoms' shortest: Pd–Sc 13.1 per nm² at 2.47–3.19 Å, Si–Pt 3.3 per nm² at 2.50–2.62 Å, Si–Sc 6.6 per nm² at 2.69–3.20 Å, Pd–Pt 10.9 per nm² at 2.72–3.10 Å", "structure": {"cell_A": [[6.564, 0.0, 0.0], [0.0, 13.925, 0.0], [0.0, 0.0, 40.32]], "symbols": "Sc Pt Sc Pt Sc Pt Sc Pt Sc Pt Sc Pt Sc Pt Sc Pt Sc Pt Sc Pt Sc Pt Sc Pt Sc Pt Sc Pt Sc Pt Sc Pt Sc Pt Sc Pt Sc Pt Sc Pt Sc Pt Sc Pt Sc Pt Sc Pt Sc Pt Sc Pt Sc Pt Sc Pt Sc Pt Sc Pt Pd Si Pd Pd Pd Si Pd Si Pd Pd Si Pd Pd Pd Si Pd Si Pd Pd Si Pd Pd Pd Si Pd Si Pd Pd Si Pd Pd Pd Si Pd Si Pd Pd Si Pd Pd Pd Si Pd Si Pd Pd Si Pd Pd Pd Si Pd Si Pd Pd Si Pd Pd Pd Si Pd Si Pd Pd Si Pd Pd Pd Si Pd Si Pd Pd Si Pd Pd Pd Si Pd Si Pd Pd Si Pd Pd Pd Si Pd Si Pd Pd Si Pd Pd Pd Si Pd Si Pd Pd Si Pd Pd Pd Si Pd Si Pd", "substrate_atoms": 60, "positions_from_the_learned_potential_A": [[0.0, 13.92, 6.99], [1.64, 2.31, 7.25], [6.56, 2.31, 9.34], [1.64, 13.91, 9.29], [0.0, 0.0, 11.63], [1.64, 2.32, 11.63], [6.55, 2.35, 13.89], [1.7, 13.89, 13.87], [0.2, 0.08, 16.19], [1.57, 2.5, 16.05], [0.0, 4.63, 6.99], [1.64, 6.95, 7.25], [6.56, 6.95, 9.34], [1.64, 4.63, 9.29], [0.0, 4.64, 11.63], [1.64, 6.96, 11.63], [6.55, 6.98, 13.95], [1.64, 4.67, 13.93], [0.0, 4.79, 16.23], [1.8, 6.91, 16.14], [0.0, 9.27, 6.99], [1.64, 11.59, 7.25], [6.56, 11.59, 9.34], [1.64, 9.27, 9.29], [0.0, 9.28, 11.63], [1.64, 11.6, 11.63], [6.54, 11.57, 13.85], [1.67, 9.29, 13.93], [0.09, 9.07, 16.27], [1.56, 11.52, 15.92], [3.29, 13.92, 6.99], [4.92, 2.31, 7.25], [3.28, 2.31, 9.34], [4.92, 13.91, 9.29], [3.28, 0.0, 11.63], [4.92, 2.32, 11.63], [3.25, 2.27, 13.91], [4.93, 13.9, 14.03], [3.28, 13.81, 16.4], [4.85, 2.11, 16.04], [3.29, 4.63, 6.99], [4.92, 6.95, 7.25], [3.28, 6.95, 9.34], [4.92, 4.63, 9.29], [3.28, 4.64, 11.63], [4.92, 6.96, 11.63], [3.26, 7.0, 13.88], [4.93, 4.69, 13.93], [3.3, 4.49, 16.19], [4.67, 6.95, 16.16], [3.29, 9.27, 6.99], [4.92, 11.59, 7.25], [3.28, 11.59, 9.34], [4.92, 9.27, 9.29], [3.28, 9.28, 11.63], [4.92, 11.6, 11.63], [3.33, 11.61, 13.93], [4.92, 9.27, 14.08], [3.3, 9.51, 16.36], [5.07, 11.74, 16.16], [5.87, 13.67, 33.33], [4.25, 1.49, 33.07], [1.83, 1.49, 32.86], [3.56, 13.67, 31.36], [5.88, 1.49, 31.21], [1.02, 13.67, 31.41], [1.9, 1.49, 29.88], [4.27, 1.49, 29.46], [6.38, 13.67, 29.08], [3.03, 13.67, 27.98], [1.02, 1.49, 27.64], [5.19, 1.49, 27.26], [0.34, 13.66, 25.79], [2.57, 1.48, 25.79], [4.31, 13.67, 25.79], [5.19, 1.49, 24.32], [1.02, 1.49, 23.94], [3.03, 13.67, 23.6], [6.41, 13.69, 22.53], [4.27, 1.52, 22.11], [1.9, 1.54, 21.67], [3.54, 13.67, 20.28], [5.86, 1.51, 20.37], [0.98, 13.69, 20.27], [1.8, 1.32, 18.56], [4.24, 1.65, 18.42], [5.7, 13.61, 18.39], [5.87, 3.23, 33.33], [4.25, 4.97, 33.07], [1.83, 4.97, 32.86], [3.56, 3.23, 31.36], [5.88, 4.97, 31.21], [1.02, 3.23, 31.41], [1.9, 4.97, 29.88], [4.27, 4.98, 29.46], [6.38, 3.23, 29.08], [3.03, 3.23, 27.98], [1.02, 4.97, 27.64], [5.19, 4.97, 27.26], [0.34, 3.22, 25.79], [2.57, 4.96, 25.79], [4.31, 3.23, 25.79], [5.19, 4.97, 24.32], [1.02, 4.97, 23.94], [3.03, 3.23, 23.6], [6.38, 3.23, 22.51], [4.31, 4.93, 22.12], [1.94, 4.91, 21.68], [3.61, 3.24, 20.16], [5.94, 5.0, 20.39], [1.1, 3.23, 20.11], [2.02, 4.99, 18.59], [4.49, 5.26, 18.49], [6.09, 3.28, 18.25], [5.87, 6.71, 33.33], [4.25, 8.45, 33.07], [1.83, 8.45, 32.86], [3.56, 6.71, 31.36], [5.88, 8.45, 31.21], [1.02, 6.71, 31.41], [1.9, 8.45, 29.88], [4.27, 8.46, 29.46], [6.38, 6.71, 29.08], [3.03, 6.71, 27.98], [1.02, 8.45, 27.64], [5.19, 8.45, 27.26], [0.34, 6.7, 25.79], [2.57, 8.45, 25.79], [4.31, 6.71, 25.79], [5.19, 8.45, 24.32], [1.02, 8.45, 23.94], [3.03, 6.71, 23.6], [6.45, 6.71, 22.54], [4.3, 8.5, 22.12], [1.93, 8.49, 21.68], [3.65, 6.71, 20.34], [5.91, 8.41, 20.38], [1.15, 6.7, 20.26], [2.01, 8.47, 18.61], [4.45, 8.13, 18.43], [6.46, 6.73, 18.21], [5.87, 10.19, 33.33], [4.25, 11.93, 33.07], [1.83, 11.93, 32.86], [3.56, 10.19, 31.36], [5.88, 11.93, 31.21], [1.02, 10.19, 31.41], [1.9, 11.93, 29.88], [4.27, 11.94, 29.46], [6.38, 10.19, 29.08], [3.03, 10.19, 27.98], [1.02, 11.93, 27.64], [5.19, 11.93, 27.26], [0.34, 10.18, 25.79], [2.57, 11.93, 25.79], [4.31, 10.19, 25.79], [5.19, 11.93, 24.32], [1.02, 11.93, 23.94], [3.03, 10.19, 23.6], [6.38, 10.16, 22.52], [4.23, 11.93, 22.13], [1.87, 11.9, 21.68], [3.56, 10.21, 20.21], [5.84, 11.92, 20.45], [1.03, 10.19, 20.14], [1.69, 12.06, 18.62], [4.08, 11.86, 18.48], [5.84, 10.2, 18.36]], "relaxed_positions_A": [[0.0, 13.92, 6.99], [1.64, 2.31, 7.25], [6.56, 2.31, 9.34], [1.64, 13.91, 9.29], [0.0, 0.0, 11.63], [1.64, 2.32, 11.63], [6.54, 2.36, 13.91], [1.68, 13.88, 13.85], [0.22, 0.05, 16.15], [1.56, 2.53, 16.09], [0.0, 4.63, 6.99], [1.64, 6.95, 7.25], [6.56, 6.95, 9.34], [1.64, 4.63, 9.29], [0.0, 4.64, 11.63], [1.64, 6.96, 11.63], [6.56, 6.96, 13.94], [1.64, 4.65, 13.94], [-0.01, 4.79, 16.23], [1.77, 6.89, 16.18], [0.0, 9.27, 6.99], [1.64, 11.59, 7.25], [6.56, 11.59, 9.34], [1.64, 9.27, 9.29], [0.0, 9.28, 11.63], [1.64, 11.6, 11.63], [6.54, 11.55, 13.85], [1.65, 9.26, 13.91], [0.06, 9.03, 16.26], [1.54, 11.46, 15.95], [3.29, 13.92, 6.99], [4.92, 2.31, 7.25], [3.28, 2.31, 9.34], [4.92, 13.91, 9.29], [3.28, 0.0, 11.63], [4.92, 2.32, 11.63], [3.24, 2.25, 13.94], [4.93, 13.89, 14.01], [3.29, 13.77, 16.42], [4.86, 2.03, 16.09], [3.29, 4.63, 6.99], [4.92, 6.95, 7.25], [3.28, 6.95, 9.34], [4.92, 4.63, 9.29], [3.28, 4.64, 11.63], [4.92, 6.96, 11.63], [3.25, 6.98, 13.89], [4.92, 4.68, 13.92], [3.31, 4.48, 16.2], [4.66, 6.94, 16.18], [3.29, 9.27, 6.99], [4.92, 11.59, 7.25], [3.28, 11.59, 9.34], [4.92, 9.27, 9.29], [3.28, 9.28, 11.63], [4.92, 11.6, 11.63], [3.3, 11.6, 13.94], [4.91, 9.25, 14.06], [3.3, 9.49, 16.34], [5.06, 11.74, 16.16], [5.91, 13.69, 33.36], [4.29, 1.51, 33.09], [1.87, 1.51, 32.88], [3.61, 13.69, 31.39], [5.92, 1.51, 31.24], [1.06, 13.69, 31.44], [1.94, 1.51, 29.91], [4.32, 1.51, 29.49], [6.42, 13.69, 29.11], [3.07, 13.69, 28.01], [1.06, 1.51, 27.67], [5.23, 1.51, 27.29], [0.39, 13.68, 25.82], [2.62, 1.5, 25.82], [4.35, 13.69, 25.82], [5.23, 1.51, 24.34], [1.06, 1.51, 23.97], [3.07, 13.69, 23.63], [6.49, 13.71, 22.56], [4.31, 1.52, 22.14], [1.95, 1.55, 21.68], [3.59, 13.69, 20.3], [5.89, 1.52, 20.39], [1.02, 13.7, 20.27], [1.83, 1.35, 18.59], [4.23, 1.64, 18.48], [5.73, 13.66, 18.37], [5.91, 3.25, 33.36], [4.29, 4.99, 33.09], [1.87, 4.99, 32.88], [3.61, 3.25, 31.39], [5.92, 4.99, 31.24], [1.06, 3.25, 31.44], [1.94, 4.99, 29.91], [4.32, 4.99, 29.49], [6.42, 3.25, 29.11], [3.07, 3.25, 28.01], [1.06, 4.99, 27.67], [5.23, 4.99, 27.29], [0.39, 3.24, 25.82], [2.62, 4.98, 25.82], [4.35, 3.25, 25.82], [5.23, 4.99, 24.34], [1.06, 4.99, 23.97], [3.07, 3.25, 23.63], [6.46, 3.26, 22.53], [4.34, 4.94, 22.16], [1.98, 4.95, 21.69], [3.63, 3.25, 20.19], [5.95, 5.0, 20.4], [1.1, 3.24, 20.15], [1.98, 4.99, 18.63], [4.47, 5.22, 18.51], [6.05, 3.28, 18.27], [5.91, 6.73, 33.36], [4.29, 8.47, 33.09], [1.87, 8.47, 32.88], [3.61, 6.73, 31.39], [5.92, 8.47, 31.24], [1.06, 6.73, 31.44], [1.94, 8.47, 29.91], [4.32, 8.48, 29.49], [6.42, 6.73, 29.11], [3.07, 6.73, 28.01], [1.06, 8.47, 27.67], [5.23, 8.47, 27.29], [0.39, 6.72, 25.82], [2.62, 8.47, 25.82], [4.35, 6.73, 25.82], [5.23, 8.47, 24.34], [1.06, 8.47, 23.97], [3.07, 6.73, 23.63], [6.53, 6.73, 22.56], [4.34, 8.52, 22.16], [1.98, 8.5, 21.69], [3.67, 6.73, 20.32], [5.93, 8.45, 20.4], [1.16, 6.73, 20.29], [1.98, 8.49, 18.63], [4.44, 8.22, 18.45], [6.41, 6.75, 18.26], [5.91, 10.21, 33.36], [4.29, 11.95, 33.09], [1.87, 11.95, 32.88], [3.61, 10.21, 31.39], [5.92, 11.95, 31.24], [1.06, 10.21, 31.44], [1.94, 11.95, 29.91], [4.32, 11.96, 29.49], [6.42, 10.21, 29.11], [3.07, 10.21, 28.01], [1.06, 11.95, 27.67], [5.23, 11.95, 27.29], [0.39, 10.2, 25.82], [2.62, 11.95, 25.82], [4.35, 10.21, 25.82], [5.23, 11.95, 24.34], [1.06, 11.95, 23.97], [3.07, 10.21, 23.63], [6.47, 10.19, 22.55], [4.28, 11.94, 22.16], [1.93, 11.93, 21.69], [3.61, 10.22, 20.22], [5.88, 11.95, 20.46], [1.07, 10.21, 20.18], [1.78, 12.06, 18.64], [4.16, 11.87, 18.52], [5.93, 10.23, 18.35]], "largest_force_eV_per_A": 0.015}, "run_times": ["structure search with the learned potential PET-MAD and D3 (168 atoms): 250 s on 16 vCPUs (Intel Xeon).", "r²SCAN+rVV10 relaxation of a slab in our DFT code, 7 runs (60 to 168 atoms): 43 to 1,638 s each on 16 vCPUs (AMD EPYC, Intel Xeon).", "r²SCAN+rVV10 single point of a slab in our DFT code, 7 runs (60 to 168 atoms): 41 to 809 s each on 16 vCPUs (AMD EPYC, Intel Xeon)."]}